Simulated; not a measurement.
{"subject": "A step of wet etching: the Si–O bond of Si(OSiH₃)₂F–OSiH₃, attacked in water by water, helped by H₃PO₄, with 3 further water molecules", "context": "The cluster is a free molecule that stands for one site of SiO₂, with no lattice to hold it. The etchant is met in hot phosphoric acid. Clusters and etchants are crossed systematically, so this needn't be a workable etch, and one step's rate isn't a film's etch rate.", "cluster_smiles": "F[Si:1](O[SiH3])(O[SiH3])[O:2][SiH3]", "etchant_smiles": "[OH2:3].OP(O)(O)=O", "numbered_atoms": "1 is the centre, 2 leaves it, and 3 or an atom like it attacks. Protons on N, O, S and halogens are free to move, so the names are of the starting forms.", "total_charge": 0, "method": {"search": "A learned potential (OrbMol-v2), with a correction for the solvent that we fitted to DFT, searched at random for the complexes, intermediates and saddles, with protons passing directly or by way of the other molecules. It kept only paths on which the named etchant breaks the named bond, though a water may bind the centre too, and which leave the cluster's other bonds whole. So an attack by another of the molecules, on another bond or on a capping group may be faster. Most of that search ran on a quicker network that we taught to copy the potential, which then refined the lowest. All structures are closed shells, so no path by way of radicals, or of the solid's own electrons and holes, was searched.", "structures_and_vibrations": "B3LYP-D4 in PySCF, in a C-PCM continuum of water with SMD's radii (but at least 2 Å for metals), then converged the lowest candidates, followed each saddle downhill to both its ends by relaxations in short steps, and gave the vibrations, by differences of its forces. Its basis is def2-SVP on H to F, and def2-TZVP on heavier atoms without the main groups' f functions, with diffuse functions on N, chalcogens and halogens. Every structure, vibration and energy here is from DFT or beyond. ", "energies": "Final energies are single points by PySCF, in the def2-TZVPD basis with density fitting, in SMD's continuum of water at 25 °C, with SMD18's radii for Br and I and at least 2 Å for each metal. Elements past Kr have def2's scalar-relativistic core potentials, and there is no other relativity, no spin–orbit coupling and no counterpoise correction. The second continuum is C-PCM, with 1.2 times the van der Waals radii (1.32 Å for H, and at least 2.4 Å for metals) and no surface tensions. The values in a vacuum are on the same structures. There most ions with two or more negative charges don't bind their last electrons, which only the basis holds in. CCSD(T) is a composite estimate of its basis limit in a vacuum, with ωB97M-V's solvation energy added: Hartree–Fock in quadruple zeta, MP2's correlation extrapolated from triple and quadruple zeta (both by PySCF), and Psi4's DLPNO-CCSD(T) less its local MP2 in triple zeta, with its normal cut-offs, but for a tight one on pairs and looser ones on triples. The bases are jun-cc-pV(n+d)Z for H, B to F and Al to Cl, cc-pwCVnZ for the d block, and aug-cc-pwCVnZ less its highest diffuse shell for the heavier p block, with core potentials from Cu on. The d block's outer cores and the heavier p block's d shells are correlated, and other cores are frozen. On 14 small reactions of ours, the local approximation was 0.014 eV (0.6% of their mean size) from canonical CCSD(T) on average, and at most 0.04 eV (3%), and bound every complex a little too weakly.", "charges_and_bond_orders": "Charges, Wiberg's bond orders (both in intrinsic atomic orbitals) and frontier levels are ωB97M-V's in SMD. Atoms are numbered by their lines in that point's own structure, and angles are in degrees.", "free_energies": "A free energy adds to each method's energy the zero-point and thermal terms of a rigid rotor and harmonic oscillator, with Grimme's free-rotor entropy for soft modes, at 1 mol/L. Each state is the lowest arrangement that was found for it, with no symmetry number or entropy of conformers, so values are for one bond. Changes of conformer and of hydrogen bonds, the moves of protons away from an intermediate's centre or within the reactants' and products' complexes, and a metal's uptake of water are all taken to be fast.", "barriers_and_rates": "The barrier is the largest rise in free energy along the path, from the separate reactants, their complex, or any intermediate that is reached before that rise's top. B3LYP-D4, with estimated thermal terms, judges which minima off the path are so reached. But where such a minimum seemed deep enough to raise the barrier, and its way in lay within about 30 kJ/mol of that top, ωB97M-V at 25 °C settles it for all methods. Every method's barrier is along the path that is lowest by ωB97M-V, which needn't be its own lowest. Rates are Eyring's, with no tunnelling or recrossing. The continuum is that of pure water at 25 °C at every temperature, which is a rough stand-in for a hot or concentrated bath, and its own entropy is counted in the energy. Bringing molecules together costs a gas's entropy here, so a barrier from the separate reactants probably grows too fast with temperature, by roughly 15 kJ/mol in 100 K, and these rates give no reliable activation energy."}, "known_errors": "These calculations missed their check against measurements, in every method. On 31 measured rates of molecules in water, ωB97M-V's barriers are 13 kJ/mol (17%) off on average, which is over a hundredfold in rate. It orders 49 of 53 clearly different pairs of molecules' rates rightly, but its differences are about as far off as the measured ones are large. Against 19 etch rates of Si, Ge and their compounds, each taken as one site's barrier, it's 27 kJ/mol (30%) off, and orders only 16 of 21 clear pairs rightly, so it doesn't predict selectivities. Its 22 activation energies are 30 kJ/mol (51%) too low on average. No molecule tested an oxidation, fluoride's attack on Si, or any bond of Si or Ge but Si–O, and nothing tested HfO₂, ZrO₂, a low-k film or any III–V compound but AlN. For Si–O bonds, ωB97M-V's barriers are 13 kJ/mol (19%) too high on average for four methylsiloxanes with H₃O⁺ and OH⁻, but 30 (30%) too low against six etch rates of silica. Water's own path also runs in such a bath, so a barrier above water's doesn't mean that this etchant slows the step. In our own tests, three new searches in place of the one, with an earlier and less thorough way of following them up, moved 102 barriers by 4 kJ/mol (6%) on average, 13 of them by over 10, and by at most 26. Converging and vibrating the structures again in a triple-zeta basis on every atom moved 21 smaller cases' barriers by 1.2 kJ/mol (1.4%) on average, and by at most 4. The forces leave out the grid's response. Adding it, on a finer grid, moved 34 structures' free energies by 0.3 kJ/mol on average (0.4% of a typical barrier), and by at most 3.", "separate_reactants": {"about": "The zero of every level is the cluster alone at 1 mol/L, and the etchant together with its waters at 1 mol/L, each in the continuum.", "cluster": {"centre": "Si2", "centre's_charge": 2.02, "centre's_neighbours": [{"atoms": "Si2–O7", "group": "O(Si), which leaves", "length_ang": 1.605, "bond_order": 0.75, "charge": -1.02, "hydrogen_bonds_accepted": 0}, {"atoms": "Si2–F1", "group": "F", "length_ang": 1.605, "bond_order": 0.63, "charge": -0.58, "hydrogen_bonds_accepted": 0, "angle_from_the_leaving_atom": 107}, {"atoms": "Si2–O3", "group": "O(Si)", "length_ang": 1.606, "bond_order": 0.75, "charge": -1.02, "hydrogen_bonds_accepted": 0, "angle_from_the_leaving_atom": 112}, {"atoms": "Si2–O5", "group": "O(Si)", "length_ang": 1.606, "bond_order": 0.75, "charge": -1.02, "hydrogen_bonds_accepted": 0, "angle_from_the_leaving_atom": 112}], "highest_filled_eV": -11.24, "lowest_empty_eV": 0.705}, "etchant_with_its_waters": {"molecules": "H₃PO₄ + 4 H₂O", "highest_filled_eV": -11.133}}, "mechanism": "associative: the centre takes a new group, and the bond breaks afterwards", "lowest_path_found": [{"point": "the reactants' complex", "molecules": "Si₄H₉O₃F + H₃PO₄ + 4 H₂O", "free_energy_at_25_C_kJ_per_mol": {"ωB97M-V": 34.3, "PBE0-D3(BJ)": 29.3, "r²SCAN-D4": 29.7, "LC-ωPBE-D3(BJ)": 28.9, "ωB97M-V in C-PCM": 41.8}, "energy_without_thermal_terms_by_ωB97M-V_kJ_per_mol": -35.6, "centre": "Si2", "centre's_charge": 2.0, "centre's_neighbours": [{"atoms": "Si2–O7", "group": "O(Si), which leaves", "length_ang": 1.627, "bond_order": 0.72, "charge": -1.0, "hydrogen_bonds_accepted": 1}, {"atoms": "Si2–F1", "group": "F", "length_ang": 1.606, "bond_order": 0.63, "charge": -0.57, "hydrogen_bonds_accepted": 0, "angle_from_the_leaving_atom": 107}, {"atoms": "Si2–O3", "group": "O(Si)", "length_ang": 1.6, "bond_order": 0.77, "charge": -1.01, "hydrogen_bonds_accepted": 0, "angle_from_the_leaving_atom": 110}, {"atoms": "Si2–O5", "group": "O(Si)", "length_ang": 1.595, "bond_order": 0.77, "charge": -1.01, "hydrogen_bonds_accepted": 0, "angle_from_the_leaving_atom": 109}]}, {"point": "saddle 1", "what": "Between the two ends of its descents, Si2–O9 forms.", "unstable_mode_per_cm": "86i", "that_mode_mostly_changes": ["Si2–O9"], "free_energy_at_25_C_kJ_per_mol": {"ωB97M-V": 60.4, "PBE0-D3(BJ)": 63.6, "r²SCAN-D4": 59.4, "LC-ωPBE-D3(BJ)": 61.4, "ωB97M-V in C-PCM": 63.8}, "energy_without_thermal_terms_by_ωB97M-V_kJ_per_mol": -16.2, "centre": "Si2", "centre's_charge": 1.94, "centre's_neighbours": [{"atoms": "Si2–O7", "group": "O(Si), which leaves", "length_ang": 1.643, "bond_order": 0.69, "charge": -0.99, "hydrogen_bonds_accepted": 1}, {"atoms": "Si2–F1", "group": "F", "length_ang": 1.654, "bond_order": 0.56, "charge": -0.6, "hydrogen_bonds_accepted": 0, "angle_from_the_leaving_atom": 98}, {"atoms": "Si2–O3", "group": "O(Si)", "length_ang": 1.639, "bond_order": 0.72, "charge": -1.0, "hydrogen_bonds_accepted": 1, "angle_from_the_leaving_atom": 115}, {"atoms": "Si2–O5", "group": "O(Si)", "length_ang": 1.616, "bond_order": 0.76, "charge": -1.0, "hydrogen_bonds_accepted": 0, "angle_from_the_leaving_atom": 119}, {"atoms": "Si2–O9", "group": "OH₂", "length_ang": 2.246, "bond_order": 0.22, "charge": -0.72, "hydrogen_bonds_accepted": 0, "angle_from_the_leaving_atom": 81}]}, {"point": "intermediate 1", "what": "an adduct", "molecules": "Si₄H₁₁O₄F + H₃PO₄ + 3 H₂O", "free_energy_at_25_C_kJ_per_mol": {"ωB97M-V": 48.7, "PBE0-D3(BJ)": 49.3, "r²SCAN-D4": 44.2, "LC-ωPBE-D3(BJ)": 46.7, "ωB97M-V in C-PCM": 55.3}, "energy_without_thermal_terms_by_ωB97M-V_kJ_per_mol": -22.8, "centre": "Si2", "centre's_charge": 1.91, "centre's_neighbours": [{"atoms": "Si2–O7", "group": "O(Si), which leaves", "length_ang": 1.665, "bond_order": 0.66, "charge": -1.0, "hydrogen_bonds_accepted": 1}, {"atoms": "Si2–F1", "group": "F", "length_ang": 1.707, "bond_order": 0.5, "charge": -0.61, "hydrogen_bonds_accepted": 0, "angle_from_the_leaving_atom": 92}, {"atoms": "Si2–O3", "group": "O(Si)", "length_ang": 1.657, "bond_order": 0.69, "charge": -1.0, "hydrogen_bonds_accepted": 1, "angle_from_the_leaving_atom": 116}, {"atoms": "Si2–O5", "group": "O(Si)", "length_ang": 1.639, "bond_order": 0.72, "charge": -1.01, "hydrogen_bonds_accepted": 0, "angle_from_the_leaving_atom": 124}, {"atoms": "Si2–O9", "group": "OH₂", "length_ang": 1.906, "bond_order": 0.39, "charge": -0.69, "hydrogen_bonds_accepted": 0, "angle_from_the_leaving_atom": 86}], "imaginary_modes_counted_as_real_per_cm": ["4i"]}, {"point": "saddle 2", "what": "Between the two ends of its descents, H27 moves from O9 to O14.", "unstable_mode_per_cm": "573i", "that_mode_mostly_changes": ["O9–H27", "O14–H27"], "free_energy_at_25_C_kJ_per_mol": {"ωB97M-V": 57.0, "PBE0-D3(BJ)": 52.6, "r²SCAN-D4": 44.6, "LC-ωPBE-D3(BJ)": 50.0, "ωB97M-V in C-PCM": 56.8}, "energy_without_thermal_terms_by_ωB97M-V_kJ_per_mol": -6.0, "centre": "Si2", "centre's_charge": 1.9, "centre's_neighbours": [{"atoms": "Si2–O7", "group": "O(Si), which leaves", "length_ang": 1.658, "bond_order": 0.69, "charge": -1.0, "hydrogen_bonds_accepted": 0}, {"atoms": "Si2–F1", "group": "F", "length_ang": 1.713, "bond_order": 0.5, "charge": -0.63, "hydrogen_bonds_accepted": 0, "angle_from_the_leaving_atom": 91}, {"atoms": "Si2–O3", "group": "O(Si)", "length_ang": 1.776, "bond_order": 0.51, "charge": -0.99, "hydrogen_bonds_accepted": 1, "angle_from_the_leaving_atom": 89}, {"atoms": "Si2–O5", "group": "O(Si)", "length_ang": 1.67, "bond_order": 0.66, "charge": -1.01, "hydrogen_bonds_accepted": 1, "angle_from_the_leaving_atom": 122}, {"atoms": "Si2–O9", "group": "OH", "length_ang": 1.712, "bond_order": 0.61, "charge": -0.78, "hydrogen_bonds_accepted": 1, "angle_from_the_leaving_atom": 123}], "other_changing_bonds": [{"atoms": "O9–H27", "length_ang": 1.234, "bond_order": 0.38}, {"atoms": "O14–H27", "length_ang": 1.176, "bond_order": 0.45}]}, {"point": "intermediate 2", "what": "an adduct", "molecules": "Si₄H₁₀O₄F⁻ + H₄PO₄⁺ + 3 H₂O", "free_energy_at_25_C_kJ_per_mol": {"ωB97M-V": 56.0, "PBE0-D3(BJ)": 52.4, "r²SCAN-D4": 44.9, "LC-ωPBE-D3(BJ)": 49.8, "ωB97M-V in C-PCM": 54.5}, "energy_without_thermal_terms_by_ωB97M-V_kJ_per_mol": -8.1, "centre": "Si2", "centre's_charge": 1.9, "centre's_neighbours": [{"atoms": "Si2–O7", "group": "O(Si), which leaves", "length_ang": 1.66, "bond_order": 0.68, "charge": -1.0, "hydrogen_bonds_accepted": 0}, {"atoms": "Si2–F1", "group": "F", "length_ang": 1.718, "bond_order": 0.5, "charge": -0.64, "hydrogen_bonds_accepted": 0, "angle_from_the_leaving_atom": 91}, {"atoms": "Si2–O3", "group": "O(Si)", "length_ang": 1.797, "bond_order": 0.49, "charge": -0.97, "hydrogen_bonds_accepted": 1, "angle_from_the_leaving_atom": 89}, {"atoms": "Si2–O5", "group": "O(Si)", "length_ang": 1.675, "bond_order": 0.65, "charge": -1.01, "hydrogen_bonds_accepted": 1, "angle_from_the_leaving_atom": 121}, {"atoms": "Si2–O9", "group": "OH", "length_ang": 1.687, "bond_order": 0.67, "charge": -0.84, "hydrogen_bonds_accepted": 1, "angle_from_the_leaving_atom": 123}]}, {"point": "saddle 3", "what": "Between the two ends of its descents, H30 moves from O12 to O7.", "unstable_mode_per_cm": "560i", "that_mode_mostly_changes": ["O7–H30", "O12–H30"], "free_energy_at_25_C_kJ_per_mol": {"ωB97M-V": 61.9, "PBE0-D3(BJ)": 53.8, "r²SCAN-D4": 47.6, "LC-ωPBE-D3(BJ)": 53.1, "ωB97M-V in C-PCM": 70.8}, "energy_without_thermal_terms_by_ωB97M-V_kJ_per_mol": -3.4, "centre": "Si2", "centre's_charge": 1.91, "centre's_neighbours": [{"atoms": "Si2–O7", "group": "O(Si), which leaves", "length_ang": 1.838, "bond_order": 0.44, "charge": -0.91, "hydrogen_bonds_accepted": 1}, {"atoms": "Si2–F1", "group": "F", "length_ang": 1.704, "bond_order": 0.51, "charge": -0.63, "hydrogen_bonds_accepted": 0, "angle_from_the_leaving_atom": 178}, {"atoms": "Si2–O3", "group": "O(Si)", "length_ang": 1.668, "bond_order": 0.66, "charge": -1.0, "hydrogen_bonds_accepted": 1, "angle_from_the_leaving_atom": 90}, {"atoms": "Si2–O5", "group": "O(Si)", "length_ang": 1.654, "bond_order": 0.68, "charge": -1.0, "hydrogen_bonds_accepted": 0, "angle_from_the_leaving_atom": 87}, {"atoms": "Si2–O9", "group": "OH", "length_ang": 1.679, "bond_order": 0.69, "charge": -0.85, "hydrogen_bonds_accepted": 1, "angle_from_the_leaving_atom": 87}], "other_changing_bonds": [{"atoms": "O7–H30", "length_ang": 1.219, "bond_order": 0.39}, {"atoms": "O12–H30", "length_ang": 1.185, "bond_order": 0.43}]}, {"point": "intermediate 3", "what": "an adduct", "molecules": "Si₄H₁₁O₄F + H₃PO₄ + 3 H₂O", "free_energy_at_25_C_kJ_per_mol": {"ωB97M-V": 55.7, "PBE0-D3(BJ)": 53.3, "r²SCAN-D4": 51.1, "LC-ωPBE-D3(BJ)": 50.7, "ωB97M-V in C-PCM": 55.4}, "energy_without_thermal_terms_by_ωB97M-V_kJ_per_mol": -14.9, "centre": "Si2", "centre's_charge": 1.92, "centre's_neighbours": [{"atoms": "Si2–O7", "group": "OH(Si), which leaves", "length_ang": 1.934, "bond_order": 0.36, "charge": -0.84, "hydrogen_bonds_accepted": 0}, {"atoms": "Si2–F1", "group": "F", "length_ang": 1.682, "bond_order": 0.54, "charge": -0.62, "hydrogen_bonds_accepted": 0, "angle_from_the_leaving_atom": 177}, {"atoms": "Si2–O3", "group": "O(Si)", "length_ang": 1.654, "bond_order": 0.68, "charge": -1.0, "hydrogen_bonds_accepted": 1, "angle_from_the_leaving_atom": 88}, {"atoms": "Si2–O5", "group": "O(Si)", "length_ang": 1.643, "bond_order": 0.69, "charge": -1.0, "hydrogen_bonds_accepted": 0, "angle_from_the_leaving_atom": 84}, {"atoms": "Si2–O9", "group": "OH", "length_ang": 1.669, "bond_order": 0.7, "charge": -0.85, "hydrogen_bonds_accepted": 1, "angle_from_the_leaving_atom": 86}]}, {"point": "saddle 4", "what": "Between the two ends of its descents, Si2–O7 breaks.", "unstable_mode_per_cm": "124i", "that_mode_mostly_changes": ["Si2–O7"], "free_energy_at_25_C_kJ_per_mol": {"ωB97M-V": 57.7, "PBE0-D3(BJ)": 57.6, "r²SCAN-D4": 56.2, "LC-ωPBE-D3(BJ)": 56.6, "ωB97M-V in C-PCM": 60.6}, "energy_without_thermal_terms_by_ωB97M-V_kJ_per_mol": -13.2, "centre": "Si2", "centre's_charge": 1.96, "centre's_neighbours": [{"atoms": "Si2–O7", "group": "OH(Si), which leaves", "length_ang": 2.311, "bond_order": 0.18, "charge": -0.87, "hydrogen_bonds_accepted": 0}, {"atoms": "Si2–F1", "group": "F", "length_ang": 1.641, "bond_order": 0.58, "charge": -0.6, "hydrogen_bonds_accepted": 0, "angle_from_the_leaving_atom": 179}, {"atoms": "Si2–O3", "group": "O(Si)", "length_ang": 1.631, "bond_order": 0.72, "charge": -1.0, "hydrogen_bonds_accepted": 1, "angle_from_the_leaving_atom": 81}, {"atoms": "Si2–O5", "group": "O(Si)", "length_ang": 1.618, "bond_order": 0.73, "charge": -1.0, "hydrogen_bonds_accepted": 0, "angle_from_the_leaving_atom": 79}, {"atoms": "Si2–O9", "group": "OH", "length_ang": 1.647, "bond_order": 0.73, "charge": -0.85, "hydrogen_bonds_accepted": 1, "angle_from_the_leaving_atom": 80}]}, {"point": "the products' complex", "molecules": "Si₃H₇O₃F + H₃PO₄ + SiH₄O + 3 H₂O", "free_energy_at_25_C_kJ_per_mol": {"ωB97M-V": 42.6, "PBE0-D3(BJ)": 38.6, "r²SCAN-D4": 37.7, "LC-ωPBE-D3(BJ)": 41.1, "ωB97M-V in C-PCM": 49.3}, "energy_without_thermal_terms_by_ωB97M-V_kJ_per_mol": -27.5, "centre": "Si2", "centre's_charge": 2.0, "centre's_neighbours": [{"atoms": "Si2–O7", "group": "OH(Si), which leaves", "length_ang": 3.57, "bond_order": 0, "charge": -0.89, "hydrogen_bonds_accepted": 1}, {"atoms": "Si2–F1", "group": "F", "length_ang": 1.607, "bond_order": 0.63, "charge": -0.58, "hydrogen_bonds_accepted": 0}, {"atoms": "Si2–O3", "group": "O(Si)", "length_ang": 1.605, "bond_order": 0.76, "charge": -1.01, "hydrogen_bonds_accepted": 0}, {"atoms": "Si2–O5", "group": "O(Si)", "length_ang": 1.599, "bond_order": 0.76, "charge": -1.01, "hydrogen_bonds_accepted": 0}, {"atoms": "Si2–O9", "group": "OH", "length_ang": 1.627, "bond_order": 0.74, "charge": -0.89, "hydrogen_bonds_accepted": 1}]}], "barrier": {"at_25_C_kJ_per_mol": {"ωB97M-V": 61.9, "r²SCAN-D4": 59.4, "LC-ωPBE-D3(BJ)": 61.4}, "range_over_the_methods_kJ_per_mol": 11.4, "that_range_as_percent_of_ωB97M-V's_barrier": 18, "by_ωB97M-V_it_runs": "from the separate reactants to saddle 3", "its_parts_by_ωB97M-V_kJ_per_mol": {"energy_in_a_vacuum": -27.0, "the_continuum": 23.6, "zero_point_energy": -0.8, "thermal_enthalpy": -6.0, "minus_T_times_entropy": 72.1}, "the_same_rise_by_the_structures'_B3LYP-D4_kJ_per_mol": 58.8}, "rates": [{"celsius": 25, "barrier_by_ωB97M-V_kJ_per_mol": 61.9, "log10_of_the_rate_per_second_with_1_mol_per_L_of_etchant": {"ωB97M-V": 1.9, "PBE0-D3(BJ)": 1.7, "r²SCAN-D4": 2.4, "LC-ωPBE-D3(BJ)": 2.0, "ωB97M-V in C-PCM": 0.4}, "log10_of_the_dilute_rate_constant_from_the_separate_reactants_by_ωB97M-V_L_per_mol_s": 1.9}, {"celsius": 80, "barrier_by_ωB97M-V_kJ_per_mol": 75.0, "log10_of_the_rate_per_second_with_1_mol_per_L_of_etchant": {"ωB97M-V": 1.8, "PBE0-D3(BJ)": 1.7, "r²SCAN-D4": 2.3, "LC-ωPBE-D3(BJ)": 2.0, "ωB97M-V in C-PCM": 0.5}}, {"celsius": 160, "barrier_by_ωB97M-V_kJ_per_mol": 94.0, "log10_of_the_rate_per_second_with_1_mol_per_L_of_etchant": {"ωB97M-V": 1.6, "PBE0-D3(BJ)": 1.7, "r²SCAN-D4": 2.2, "LC-ωPBE-D3(BJ)": 2.0, "ωB97M-V in C-PCM": 0.6}}], "net_reaction": {"about": "That bond's reaction with the neutral reagent, between separate molecules in the continuum with no explicit water, each at 1 mol/L but for water, which is pure. Against eight measured equilibria, ωB97M-V's net reactions are 28 kJ/mol (109%) too favourable for the four in which HF replaces a borate's OH, and 6 (47%) off on average for the rest.", "smiles": "F[Si](O[SiH3])(O[SiH3])O[SiH3] + O >> O[SiH3] + O[Si](F)(O[SiH3])O[SiH3]", "free_energy_at_25_C_kJ_per_mol": {"ωB97M-V": 5.2, "PBE0-D3(BJ)": 6.0, "r²SCAN-D4": 4.6, "LC-ωPBE-D3(BJ)": 7.8, "CCSD(T)": 7.5, "ωB97M-V in C-PCM": 6.1}, "energy_without_thermal_terms_by_ωB97M-V_kJ_per_mol": 18.9}, "other_saddles_or_held_points": {"about": "These are the structures' own B3LYP-D4 energies, with no thermal terms, above the reactants' complex. None is on the paths above.", "list": [{"between": ["the products' complex", "intermediate 2"], "is_a_saddle": true, "energy_kJ_per_mol": 57.4, "changing_bonds_ang": ["Si–O 1.88", "O–H 1.17", "O–H 1.37", "O–H 1.24", "O–H 1.09"]}]}, "starts_in_the_search": 9785, "series": ["Si–OSiH₃, with F or OSiH₃ on the centre, in which what changes is the number of OSiH₃ groups on the centre", "Si(OSiH₃)₂R–OSiH₃, in which what changes is the group R on the centre", "Si(OSiH₃)₂F–OSiH₃ with each etchant"], "structures_ang": {"the separate cluster": ["F -1.086 2.367 -0.563", "Si -0.433 0.937 -0.238", "O 0.934 1.213 0.558", "Si 2.558 0.988 0.772", "O -1.490 0.125 0.658", "Si -1.911 -0.629 2.069", "O -0.168 0.209 -1.644", "Si -0.313 -1.086 -2.662", "H 3.202 2.317 0.859", "H 2.765 0.236 2.030", "H 3.104 0.226 -0.376", "H -2.403 -1.984 1.737", "H -2.980 0.158 2.723", "H -0.724 -0.715 2.952", "H 1.004 -1.755 -2.765", "H -0.735 -0.583 -3.988", "H -1.322 -2.026 -2.122"], "the reactants' complex": ["F 1.721 -3.085 1.664", "Si 1.074 -2.086 0.587", "O 0.366 -2.975 -0.539", "Si 0.320 -3.856 -1.939", "O 2.225 -1.142 0.014", "Si 3.687 -0.383 -0.121", "O -0.028 -1.183 1.371", "Si -1.602 -1.305 1.938", "O -1.538 4.545 1.838", "O 0.219 3.629 0.220", "P 0.153 2.088 0.004", "O 0.721 1.501 1.367", "O 1.206 1.840 -1.114", "O -1.202 1.532 -0.295", "O -1.702 -0.510 -2.020", "O -3.203 2.458 1.349", "O 0.793 0.037 -2.850", "H -1.080 -3.872 -2.412", "H 1.200 -3.213 -2.942", "H 0.786 -5.232 -1.655", "H 3.859 0.030 -1.530", "H 3.716 0.792 0.775", "H 4.752 -1.339 0.264", "H -1.679 -2.461 2.859", "H -2.515 -1.499 0.792", "H -1.890 -0.043 2.646", "H -1.234 4.549 2.759", "H -2.218 3.822 1.783", "H -0.455 4.015 0.898", "H 0.536 0.541 1.481", "H 1.035 1.082 -1.802", "H -1.595 0.194 -1.335", "H -1.906 -1.317 -1.526", "H -2.539 2.032 0.756", "H -3.299 1.845 2.095", "H -0.101 -0.327 -2.610", "H 1.415 -0.702 -2.769"], "saddle 1": ["F 1.932 -2.721 0.974", "Si 0.982 -1.865 -0.075", "O 2.169 -0.939 -0.724", "Si 3.796 -0.859 -0.336", "O 0.386 -3.131 -0.883", "Si -0.768 -3.646 -1.949", "O 0.043 -1.099 1.035", "Si -1.282 -1.496 1.968", "O -0.362 -0.720 -1.462", "O -0.512 3.697 1.058", "P -0.023 2.446 0.277", "O 0.741 1.539 1.331", "O 1.043 3.059 -0.684", "O -1.085 1.654 -0.419", "O -2.474 3.249 2.628", "O -3.488 1.417 0.909", "O 1.826 1.355 -2.450", "H 4.364 0.184 -1.216", "H 3.957 -0.473 1.084", "H 4.448 -2.160 -0.599", "H -0.621 -5.116 -2.043", "H -2.120 -3.312 -1.448", "H -0.549 -3.041 -3.282", "H -1.548 -0.329 2.832", "H -0.963 -2.692 2.781", "H -2.433 -1.780 1.085", "H -0.644 0.165 -1.107", "H -0.051 -0.552 -2.365", "H -1.276 3.532 1.736", "H 0.529 0.575 1.259", "H 1.388 2.413 -1.399", "H -2.207 2.809 3.450", "H -2.950 2.557 2.095", "H -2.676 1.452 0.350", "H -4.196 1.772 0.351", "H 1.920 0.521 -1.945", "H 2.705 1.536 -2.818"], "intermediate 1": ["F 0.986 -2.751 0.660", "Si 0.252 -1.620 -0.387", "O 1.701 -1.013 -0.912", "Si 3.254 -1.393 -0.432", "O -0.504 -2.783 -1.261", "Si -0.501 -4.436 -1.301", "O -0.461 -0.809 0.880", "Si -1.128 -1.376 2.301", "O -0.663 -0.375 -1.504", "O -0.088 4.015 0.793", "P 0.244 2.680 0.076", "O 0.698 1.661 1.202", "O 1.497 3.049 -0.774", "O -0.873 2.080 -0.728", "O -2.150 3.876 2.278", "O -3.243 1.927 0.741", "O 1.929 1.265 -2.564", "H 4.138 -0.493 -1.206", "H 3.428 -1.141 1.015", "H 3.573 -2.802 -0.755", "H -1.036 -4.990 -0.035", "H -1.378 -4.836 -2.426", "H 0.869 -4.950 -1.533", "H -0.083 -1.497 3.342", "H -1.770 -2.686 2.055", "H -2.138 -0.376 2.714", "H -0.733 0.600 -1.231", "H -0.466 -0.409 -2.455", "H -0.917 3.997 1.416", "H 0.281 0.766 1.123", "H 1.725 2.360 -1.502", "H -2.667 3.176 1.796", "H -2.696 4.677 2.242", "H -2.444 1.869 0.168", "H -3.290 1.074 1.198", "H 1.818 0.419 -2.075", "H 2.833 1.245 -2.917"], "saddle 2": ["F 0.065 0.225 -2.910", "Si 0.183 0.709 -1.271", "O 0.185 1.177 0.442", "Si -0.226 2.651 1.076", "O 1.692 0.004 -1.147", "Si 3.114 0.480 -0.451", "O 0.003 2.303 -1.691", "Si -0.185 3.167 -3.082", "O -1.143 -0.323 -0.942", "O -0.832 -2.310 3.403", "P -0.420 -1.838 1.990", "O 0.616 -0.680 2.118", "O 0.258 -3.087 1.373", "O -1.622 -1.353 1.182", "O -1.794 -0.546 4.979", "O -1.350 -2.532 -2.465", "O 1.034 -2.829 -1.022", "H 0.766 3.701 0.747", "H -0.236 2.461 2.549", "H -1.577 3.083 0.646", "H 4.216 -0.094 -1.257", "H 3.210 1.959 -0.453", "H 3.218 -0.021 0.939", "H -0.279 4.592 -2.688", "H -1.427 2.775 -3.791", "H 0.978 2.986 -3.983", "H -1.405 -0.813 0.160", "H -1.319 -1.028 -1.620", "H -1.223 -1.590 4.028", "H 0.474 0.102 1.457", "H 0.583 -2.987 0.383", "H -1.172 0.194 5.085", "H -2.598 -0.144 4.611", "H -2.083 -3.134 -2.257", "H -1.311 -2.499 -3.435", "H 0.227 -2.844 -1.587", "H 1.381 -1.917 -1.115"], "intermediate 2": ["F 0.079 0.241 -2.932", "Si 0.157 0.706 -1.279", "O 0.171 1.197 0.449", "Si -0.200 2.693 1.059", "O 1.665 -0.005 -1.132", "Si 3.091 0.482 -0.454", "O 0.009 2.308 -1.690", "Si -0.141 3.178 -3.080", "O -1.165 -0.288 -0.950", "O -0.794 -2.320 3.403", "P -0.403 -1.842 1.992", "O 0.569 -0.643 2.075", "O 0.274 -3.063 1.339", "O -1.681 -1.404 1.230", "O -1.753 -0.598 5.005", "O -1.341 -2.582 -2.460", "O 1.026 -2.803 -1.027", "H 0.819 3.711 0.714", "H -0.211 2.523 2.535", "H -1.540 3.153 0.628", "H 4.189 -0.123 -1.245", "H 3.198 1.960 -0.501", "H 3.198 0.024 0.950", "H -0.227 4.604 -2.684", "H -1.372 2.805 -3.818", "H 1.039 2.989 -3.960", "H -1.508 -0.904 0.324", "H -1.345 -0.976 -1.633", "H -1.188 -1.609 4.044", "H 0.411 0.158 1.399", "H 0.600 -2.953 0.331", "H -1.217 0.213 5.001", "H -2.639 -0.313 4.727", "H -2.052 -3.200 -2.223", "H -1.296 -2.604 -3.429", "H 0.213 -2.829 -1.587", "H 1.362 -1.886 -1.120"], "saddle 3": ["F -0.650 -3.114 -1.772", "Si -0.547 -1.881 -0.601", "O 1.089 -1.692 -0.862", "Si 2.400 -1.564 0.142", "O -1.079 -2.876 0.607", "Si -1.531 -4.452 0.784", "O -0.508 -0.537 0.652", "Si -1.154 -0.613 2.193", "O -1.583 -0.908 -1.497", "O -0.609 3.819 -0.932", "P -0.405 2.362 -1.219", "O 0.338 1.579 -0.116", "O 0.415 2.238 -2.555", "O -1.812 1.683 -1.432", "O 0.144 4.912 1.159", "O 1.259 2.868 2.114", "O 1.279 -0.126 -3.217", "H 3.562 -2.132 -0.579", "H 2.673 -0.148 0.475", "H 2.154 -2.329 1.387", "H -2.707 -4.763 -0.063", "H -0.414 -5.361 0.436", "H -1.889 -4.635 2.210", "H -0.401 -1.551 3.051", "H -2.590 -0.966 2.159", "H -1.001 0.762 2.730", "H -1.783 0.673 -1.472", "H -1.842 -1.285 -2.352", "H -0.181 4.479 0.241", "H -0.086 0.540 0.265", "H 0.756 1.310 -2.792", "H 0.640 4.133 1.651", "H 0.796 5.606 0.956", "H 0.784 2.502 2.878", "H 1.000 2.298 1.349", "H 1.289 -0.725 -2.441", "H 2.194 -0.104 -3.537"], "intermediate 3": ["F -0.018 -3.010 -2.032", "Si -0.111 -1.896 -0.776", "O 1.443 -1.362 -0.965", "Si 2.755 -1.168 0.033", "O -0.449 -3.017 0.376", "Si -0.584 -4.660 0.502", "O -0.308 -0.639 0.681", "Si -0.990 -0.995 2.190", "O -1.308 -1.010 -1.529", "O -1.006 3.846 -0.854", "P -0.527 2.396 -1.101", "O 0.196 1.756 0.053", "O 0.364 2.536 -2.376", "O -1.817 1.569 -1.468", "O -1.672 4.484 1.501", "O 0.345 2.994 2.514", "O 1.484 0.375 -3.214", "H 3.964 -1.434 -0.777", "H 2.800 0.215 0.556", "H 2.666 -2.130 1.156", "H -0.878 -4.953 1.923", "H -1.688 -5.156 -0.352", "H 0.687 -5.310 0.106", "H -0.081 -1.861 2.964", "H -2.318 -1.611 2.011", "H -1.122 0.324 2.848", "H -1.674 0.572 -1.485", "H -1.553 -1.343 -2.407", "H -1.330 4.094 0.105", "H -0.109 0.348 0.454", "H 0.822 1.680 -2.703", "H -2.521 4.108 1.782", "H -0.976 3.993 2.015", "H 0.410 2.525 1.650", "H 1.169 3.498 2.593", "H 1.537 -0.269 -2.476", "H 2.400 0.510 -3.504"], "saddle 4": ["F -0.253 -3.014 -2.330", "Si -0.166 -2.001 -1.042", "O 1.372 -1.483 -1.202", "Si 2.683 -1.331 -0.180", "O -0.473 -3.024 0.173", "Si -0.635 -4.626 0.553", "O -0.091 -0.560 0.763", "Si -0.722 -0.968 2.249", "O -1.348 -0.942 -1.483", "O -0.853 3.965 -0.834", "P -0.389 2.499 -1.040", "O 0.428 1.915 0.074", "O 0.381 2.583 -2.398", "O -1.716 1.671 -1.255", "O -1.633 4.616 1.494", "O 0.290 3.063 2.578", "O 1.515 0.455 -3.308", "H 3.868 -1.744 -0.964", "H 2.833 0.077 0.241", "H 2.512 -2.217 0.991", "H -0.978 -4.699 1.989", "H -1.714 -5.230 -0.263", "H 0.645 -5.326 0.294", "H 0.118 -2.008 2.881", "H -2.112 -1.457 2.106", "H -0.714 0.253 3.091", "H -1.587 0.679 -1.284", "H -1.813 -1.171 -2.304", "H -1.216 4.222 0.102", "H 0.098 0.400 0.544", "H 0.839 1.731 -2.727", "H -2.519 4.281 1.704", "H -1.003 4.071 2.039", "H -0.012 2.384 3.200", "H 0.396 2.591 1.719", "H 1.522 -0.260 -2.640", "H 2.447 0.605 -3.532"], "the products' complex": ["F -0.438 3.796 1.005", "Si -0.396 2.191 1.080", "O -1.903 1.689 0.853", "Si -3.130 0.627 1.179", "O 0.196 1.776 2.506", "Si 1.162 1.858 3.842", "O -0.683 0.848 -2.215", "Si -1.976 1.714 -2.804", "O 0.598 1.662 -0.094", "O -0.277 -1.256 1.082", "P 1.253 -1.507 1.356", "O 1.554 -1.428 2.797", "O 2.041 -0.462 0.455", "O 1.662 -2.904 0.765", "O -0.936 -1.671 -1.425", "O 1.326 -3.075 -1.837", "O 2.999 -1.010 -2.163", "H -4.400 1.381 1.087", "H -3.118 -0.461 0.179", "H -2.960 0.078 2.543", "H 1.086 3.232 4.394", "H 2.559 1.551 3.464", "H 0.661 0.889 4.838", "H -1.726 3.127 -2.439", "H -3.240 1.238 -2.194", "H -2.063 1.582 -4.279", "H 1.537 -3.033 -0.229", "H 0.167 1.383 -0.960", "H -0.206 -2.274 -1.720", "H -0.806 -0.119 -2.000", "H 1.548 0.394 0.269", "H -1.772 -2.132 -1.594", "H -0.583 -1.407 0.132", "H 1.495 -3.901 -2.316", "H 2.005 -2.413 -2.135", "H 3.950 -1.199 -2.193", "H 2.815 -0.768 -1.232"]}, "run_times": ["search by a learned potential (OrbMol-v2) plus a model of solvation (37 atoms): 1,062 s on 32 vCPUs (AMD EPYC).", "convergence of saddles, with the descents to their ends, by B3LYP-D4 in C-PCM water, in PySCF, 6 runs (37 atoms): 1,566 to 3,003 s each on 16 vCPUs (AMD EPYC, Intel Xeon).", "relaxation of the lowest candidates by B3LYP-D4 in C-PCM water, in PySCF, 8 runs (37 atoms): 156 to 1,653 s each on 16 vCPUs (AMD EPYC, Intel Xeon).", "vibrations by B3LYP-D4 in C-PCM water, in PySCF, 22 runs (37 atoms): 846 to 1,258 s each on 32 vCPUs (AMD EPYC, Intel Xeon).", "def2-TZVPD single points in PySCF, in four functionals in SMD water, and in ωB97M-V also in C-PCM and a vacuum, 13 runs (37 atoms): 670 to 1,110 s each on 16 vCPUs (AMD EPYC, Intel Xeon).", "search by a learned potential (OrbMol-v2) plus a model of solvation, 4 runs (14 to 20 atoms): 109 to 636 s each on 16 vCPUs (AMD EPYC, Intel Xeon).", "relaxation of the lowest candidates by B3LYP-D4 in C-PCM water, in PySCF, 3 runs (17 to 20 atoms): 146 to 213 s each on 8 vCPUs (AMD EPYC).", "vibrations by B3LYP-D4 in C-PCM water, in PySCF, 4 runs (14 to 20 atoms): 130 to 352 s each on 16 vCPUs (AMD EPYC, Intel Xeon).", "def2-TZVPD single points in PySCF, in four functionals in SMD water, and in ωB97M-V also in C-PCM and a vacuum, 6 runs (3 to 20 atoms): 18 to 464 s each on 4 vCPUs (AMD EPYC, Intel Xeon).", "search by a learned potential (OrbMol-v2) plus a model of solvation, 2 runs (3 to 6 atoms): 10 to 18 s each on 4 vCPUs (AMD EPYC).", "relaxation of the lowest candidates by B3LYP-D4 in C-PCM water, in PySCF, 3 runs (3 to 14 atoms): 17 to 327 s each on 4 vCPUs (AMD EPYC).", "vibrations by B3LYP-D4 in C-PCM water, in PySCF, 2 runs (3 to 6 atoms): 7 to 21 s each on 4 vCPUs (AMD EPYC)."]}